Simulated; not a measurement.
{"formula": "MgHfZn17", "space_group": "R3m", "property": "orbital make-up of the electronic states", "method": {"name": "r²SCAN, with Löwdin's projections of the states", "program": "our DFT code", "known_error": "In our tests on 61 crystals, our DFT code and VASP agreed within 0.05 eV on a centre and 1 point on a share nine times in ten, but another choice of orbitals often changes a share by 10 to 60% of itself, and typically moves a centre by 0.1 eV, or by 0.3 for an early metal's d and 0.7 for a metal's p."}, "notes": ["Our DFT code projects the states on free atoms' orbitals, made orthogonal by Löwdin's method, and our own script averages over energy, so counts and shares are approximate.", "A shell's centre is the mean energy of the middle 80% of its filled states, over all its element's atoms, and its marks are the means around their 10% and 90% points. Its count includes its share of the bonds, so a formally empty shell has one too.", "In our tests against measurement (in arXiv:1505.05245 and arXiv:2007.11150), r²SCAN put the d states of Zn and Cd 1.6 to 3.2 eV too high.", "Energies are from the Fermi level, and states are counted down to −17 eV. A shell may have gaps between its marks, so its centre is a mean and needn't be a level. Weight in a distant band can pull a mark far out, and the centre too.", "Densities of states are of both spins, and are converged to about 5%, except beside narrow peaks and in dips. Those at the Fermi level are averaged over about 0.1 eV, so beside a steep edge they take in its tail.", "These states are calculated without spin–orbit coupling, which would split Hf 5d."], "caution": "Some of these results are doubtful; see the notes after them.", "values": {"filled_shells": {"Hf 5d": {"electrons_per_atom": 4.0, "centre_eV": -2.09, "lower_mark_eV": -6.5, "upper_mark_eV": -0.4}, "Zn 3d": {"electrons_per_atom": 10.0, "centre_eV": -8.03, "lower_mark_eV": -8.8, "upper_mark_eV": -7.4}}, "states_at_the_fermi_level_per_eV_per_atom": 0.21, "mean_states_per_eV_per_atom_in_ranges_from_the_fermi_level": {"−1.5 to 0 eV": 0.26, "−0.3 to 0 eV": 0.24, "0 to 0.3 eV": 0.18, "0 to 1.5 eV": 0.24}, "shares_at_the_fermi_level_percent": {"Hf 5d": 18, "Zn 3d": 3, "the rest": 80}, "states_at_the_fermi_level_per_eV_per_atom_of_its_element": {"Hf 5d": 0.71, "Zn 3d": 0.006}}, "structure": {"cell": {"a": 8.69, "c": 12.989}, "sites": [["Mg", "3a", 0, 0, 0.0075], ["Hf", "3a", 0, 0, 0.3], ["Zn", "3a", 0, 0, 0.5311], ["Zn", "3a", 0, 0, 0.733], ["Zn", "9b", 0.1666, 0.8334, 0.1206], ["Zn", "9b", 0.167, 0.833, 0.4634], ["Zn", "9b", 0.1741, 0.8259, 0.8129], ["Zn", "18c", 0.003, 0.3091, 0.6322]], "relaxed_in": "r²SCAN", "starting_structure": "a calculated one from the Alexandria database"}, "ground_state": {"method": "r²SCAN", "program": "our DFT code", "energy_above_hull_meV_per_atom": 20, "magnetic_order": "none"}, "notes_on_the_results": {"notes": ["Within 1.5 eV of the Fermi level the density of states, per eV and atom and averaged over about 0.1 eV, is highest (0.40) at the upper end of that range. Within 1.5 eV of the Fermi level it is lowest (0.18) at +0.70 eV.", "The rest of the states lies in shells that aren't named, such as most elements' outer s, or in no orbital, as between the atoms. At the Fermi level it is so large that the named shells are a poor description. Most metals' empty p shells aren't projected on, so their neighbours' counts and shares take in part of that weight."]}, "run_times": {"this_property": ["Our DFT code, r²SCAN single point with density of states (19 atoms, 6×6×6 k-mesh, 10×10×10 k-mesh for the density of states): 1.8 min on 16 vCPUs (Intel Xeon)."]}}